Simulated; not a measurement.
{"formula": "In2Te3", "space_group": "Cm", "property": "one free layer's structure and bands, and the energy to peel it off the crystal", "method": {"name": "r²SCAN+rVV10, with HSE06 for the gap that is marked so", "program": "dft", "known_error": "In our tests its exfoliation energies lay within the wide scatter of measurements for three crystals and 35% under the one measurement for a fourth, the gaps of 11 monolayers were on average a fifth narrower than tunnelling spectra give on a substrate (which itself narrows them), and the ionisation energies of three dichalcogenides were within 0.15 eV of the usual values on a substrate, so that with the narrow gaps their affinities came out 0.4 to 0.6 eV too large, while wide-gap BN's ionisation energy was 1.5 eV too small. Those tests were all without HSE06."}, "notes": ["Here k is in the reciprocal vectors of the layer's cell.", "The layer is polar, so its ionisation energies and affinities are for its lower face and then its upper one, by the heights in its structure.", "The layer's other figures leave out spin–orbit coupling.", "The shortest contact between the crystal's layers is Te–Te.", "The layer was relaxed with about 14 Å of vacuum between its images, keeping its symmetry, and wasn't tested for distortions or unstable vibrations. Its cell is converged to about 0.3% by its stress, with any steps made between relaxations in fixed cells.", "The space group and the ground state are the bulk crystal's, as are the sizes of the errors in the later notes, though their warnings about the method hold for the layer too.", "The remaining notes are on the crystal's structure and ground state.", "With spin–orbit coupling a gap in r²SCAN+rVV10 is usually too narrow, so it needn't be nearer the real one than the gap without."], "caution": "Some of these results are doubtful; see the notes after them.", "values": {"exfoliation_energy_meV_per_Å2": 17.1, "exfoliation_energy_meV_per_atom": 55, "layer_band_gap_eV": 0.8, "layer_gap_is_direct": false, "layer_least_direct_gap_eV": 1.2, "layer_valence_top_at": "Γ", "layer_conduction_bottom_at": "k = (0, 0.5)", "layer_band_gap_hse06_eV": 1.09, "layer_band_gap_with_spin_orbit_eV": 0.73, "layer_ionisation_energy_eV": [5.22, 5.45], "layer_electron_affinity_eV": [4.43, 4.66], "layer_step_in_vacuum_level_eV": 0.23, "layer_magnetic_order": "none", "layer_thickness_between_outermost_nuclei_Å": 7.13, "layer_strain_when_freed_percent": {"least": -0.5, "greatest": 0.0}, "layer_spacing_in_the_crystal_Å": 10.31, "shortest_contact_between_layers_Å": 3.95}, "structure": {"free_layer": {"layer_group_in_its_standard_setting": "cm11", "cell": {"a": 4.259, "b": 4.316, "gamma": 119.56}, "columns": ["element", "x", "y", "height_Å"], "atoms": [["In", 0.2773, 0.5547, -2.151], ["In", 0.0247, 0.0493, 2.112], ["Te", 0.9517, 0.9033, -3.566], ["Te", 0.5075, 0.015, 0.05], ["Te", 0.7055, 0.411, 3.566]], "relaxed_in": "r²SCAN+rVV10"}, "bulk_crystal": {"cell": {"a": 7.548, "b": 4.26, "c": 10.319, "beta": 87.28}, "sites": [["In", "2a", 0, 0, 0], ["In", "2a", 0.2747, 0, 0.5891], ["Te", "2a", -0.0414, 0, 0.4523], ["Te", "2a", 0.4959, 0, 0.8009], ["Te", "2a", 0.6729, 0, 0.1419]], "relaxed_in": "r²SCAN+rVV10", "starting_structure": "a calculated one from the Alexandria database"}}, "ground_state": {"method": "r²SCAN+rVV10", "program": "dft", "energy_above_hull_meV_per_atom": 39, "magnetic_order": "none"}, "notes_on_the_results": {"notes": ["Where the edges lie is less sure than the gap, since other valleys may come close.", "In HSE06, by the DFT code, at the same positions and without spin–orbit coupling or a dipole correction, the layer's gap is 1.09 eV, indirect by 0.37 eV. The crystal's gap in HSE06 is 0.70 eV.", "In the DFT code's r²SCAN+rVV10, with no dipole correction, the layer's gap is 0.73 eV with spin–orbit coupling and 0.80 eV without.", "The remaining notes are on the crystal's structure and ground state.", "The crystal's relaxation moved far from the starting structure.", "The crystal lies 39 meV per atom above another structure of this formula, one from our own calculations in space group Cc.", "In r²SCAN+rVV10, a gap as narrow as this crystal's is often half the real one, or less."]}, "run_times": {"this_property": ["r²SCAN+rVV10 single point, 8 runs (5 atoms): from 9 s (36 k-points) to 23 s (256 k-points) on 4 vCPUs (AMD EPYC), summing to 2.1 min.", "r²SCAN+rVV10 relaxation in a fixed cell, 4 runs (5 atoms, 64 k-points, cell with vacuum): from 9 s to 16 s (both of those: 6 steps) on 16 vCPUs (AMD EPYC), summing to 50 s.", "r²SCAN+rVV10 single point with band energies, 2 runs (5 atoms, 64 k-points, bands at 123 k-points, cell with vacuum): 13 to 15 s each on 16 vCPUs (AMD EPYC).", "r²SCAN+rVV10 single point with band energies, 2 runs (5 atoms, 64 k-points, cell with vacuum): 14 s (bands at 25 k-points) and 16 s (bands at 19 k-points) on 4 vCPUs (AMD EPYC).", "HSE06 single point with band energies, 2 runs (5 atoms): 20 s (98 k-points, bands at 7 k-points) and 28 s (60 k-points, bands at 3 k-points) on 16 vCPUs (AMD EPYC).", "r²SCAN+rVV10+SOC single point with band energies (5 atoms, 36 k-points, bands at 12 k-points): 12 s on 16 vCPUs (AMD EPYC).", "Together these used 47 vCPU-minutes."]}}